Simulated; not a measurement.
{"formula": "ZrNi2Pd", "space_group": "P4/mmm", "property": "plasma frequency and Fermi velocity", "method": {"name": "r²SCAN", "program": "The DFT code and BoltzTraP2 26.3.1", "known_error": "In our tests on 28 metals, its plasma frequencies missed the measured ones by 13% in the median and were mostly too high, most of all in the magnets Fe and FeSn, at 1.7 and 2.6 times the measured."}, "notes": ["BoltzTraP2 interpolated the bands from 322 irreducible k-points. The sums over the Fermi surface are at 300 K, without spin–orbit coupling. The plasma frequency is Drude's, unscreened. All electrons are taken to have one mean free path λ, which isn't calculated. Correlations that make electrons heavier are left out."], "structure": {"cell": {"a": 3.87, "c": 3.725}, "sites": [["Zr", "1a", 0, 0, 0], ["Ni", "2e", 0, 0.5, 0.5], ["Pd", "1c", 0.5, 0.5, 0]], "relaxed_in": "r²SCAN", "starting_structure": "a calculated one from the Alexandria database"}, "values": {"plasma_frequency_eV": 2.41, "rms_fermi_velocity_1e5_m_per_s": 2.65, "resistivity_times_mean_free_path_1e-16_ohm_m2": 39.9, "lowest_plasma_frequency_eV": 2.08, "highest_plasma_frequency_eV": 2.56, "resistivity_times_mean_free_path_along_best_axis_1e-16_ohm_m2": 33.1, "resistivity_times_mean_free_path_along_worst_axis_1e-16_ohm_m2": 66.9}, "ground_state": {"method": "r²SCAN", "program": "dft", "energy_above_hull_meV_per_atom": 74, "magnetic_order": "none"}, "notes_on_the_results": {"notes": ["The plasma frequency is 2.56 eV in the ab plane and 2.08 along c, with a root mean square of 2.41. On their own k-mesh, these sums have 0.44 states per eV and atom at the Fermi level.", "The resistivity times λ is 33.1 × 10⁻¹⁶ Ω m² in the ab plane and 66.9 along c, with a harmonic mean of 39.9."]}, "run_times": {"this_property": ["r²SCAN single point with band energies, 3 runs (4 atoms, 768 k-points): from 8 s (bands at 135 k-points) to 9 s (bands at 322 k-points) on 4 vCPUs, summing to 25 s.", "BoltzTraP2, band interpolation and Boltzmann transport, 2 runs (4 atoms, 4 bands): 10 s (322 irreducible k-points) and 12 s (135 irreducible k-points) on 4 vCPUs.", "Together these used 3.1 vCPU-minutes."]}}